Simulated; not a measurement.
{"formula": "Ta2VSi6", "space_group": "C222", "property": "plasma frequency and Fermi velocity", "method": {"name": "r²SCAN", "program": "The DFT code and BoltzTraP2 26.3.1", "known_error": "In our tests on 28 metals, its plasma frequencies missed the measured ones by 13% in the median and were mostly too high, most of all in the magnets Fe and FeSn, at 1.7 and 2.6 times the measured."}, "notes": ["BoltzTraP2 interpolated the bands from 285 irreducible k-points. The sums over the Fermi surface are at 300 K, without spin–orbit coupling. The plasma frequency is Drude's, unscreened. All electrons are taken to have one mean free path λ, which isn't calculated. Correlations that make electrons heavier are left out."], "structure": {"cell": {"a": 4.679, "b": 8.21, "c": 6.485}, "sites": [["Ta", "4k", 0.25, 0.25, 0.664], ["V", "2a", 0, 0, 0], ["Si", "4g", 0, 0.3419, 0], ["Si", "8l", 0.2434, 0.423, 0.3265]], "relaxed_in": "r²SCAN", "starting_structure": "a calculated one from the Alexandria database"}, "values": {"plasma_frequency_eV": 3.25, "rms_fermi_velocity_1e5_m_per_s": 3.83, "resistivity_times_mean_free_path_1e-16_ohm_m2": 19.8, "lowest_plasma_frequency_eV": 2.91, "highest_plasma_frequency_eV": 3.83, "resistivity_times_mean_free_path_along_best_axis_1e-16_ohm_m2": 19.4, "resistivity_times_mean_free_path_along_worst_axis_1e-16_ohm_m2": 20.4}, "ground_state": {"method": "r²SCAN", "program": "dft", "energy_above_hull_meV_per_atom": 20, "magnetic_order": "none"}, "notes_on_the_results": {"notes": ["The plasma frequency is 3.83 eV along c, 2.93 along b and 2.91 along a, with a root mean square of 3.25. On their own k-mesh, these sums have 0.38 states per eV and atom at the Fermi level.", "The resistivity times λ is 19.4 × 10⁻¹⁶ Ω m² along c, 19.5 along b and 20.4 along a, with a harmonic mean of 19.8."]}, "run_times": {"this_property": ["r²SCAN single point with band energies (9 atoms, 400 k-points, bands at 111 k-points): 22 s on 4 vCPUs (AMD EPYC).", "r²SCAN single point with band energies, 2 runs (9 atoms, 400 k-points): 14 s (bands at 320 k-points) and 15 s (bands at 285 k-points) on 16 vCPUs (AMD EPYC).", "BoltzTraP2, band interpolation and Boltzmann transport, 2 runs (9 atoms, 3 bands): 4 s (111 irreducible k-points) and 5 s (285 irreducible k-points) on 4 vCPUs (AMD EPYC).", "Together these used 9.8 vCPU-minutes."]}}